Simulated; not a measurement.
{"property": "capture of carriers at a defect's level", "host": "anatase TiO₂", "formula": "TiO2", "space_group": "I4_1/amd", "defect": "N on a site of O", "symbol": "N_O", "level": "(+3/+2)", "method": "Every value is calculated by DFT, and not measured, in our plane-wave PAW DFT code. Each is under its method's name: the screened hybrid HSE06; DD-r²SCAN, which is r²SCAN with a share of 1/ε∞ = 0.166 of unscreened exact exchange; the middle-range hybrid HISS; or plain r²SCAN, whose gap is too narrow. The cell has 162 sites, on r²SCAN's lattice, with one mean-value k-point and smooth cutoffs centred on 510 eV (HSE06 and HISS) and 540 eV (DD-r²SCAN and r²SCAN). Each charge's start came from a search of many sites, shapes and spins in r²SCAN and HSE06, on an earlier build. HSE06 relaxed those starts. To find two states that a downhill path joins, one charge's structure is then given the other charge and relaxed. Each method relaxed both states at those spins, and followed each along the line through the minima, with closed shells kept unpolarised. Lower electronic states were searched for at both minima's structures, and not at the other points. The points take a looser SCF tolerance than the default, which moved a test's energy by under 0.2 meV. Where the carrier leaves its orbital on the defect, the difference of the two curves is extended as a straight line. Levels have Kumagai and Oba's correction (Phys. Rev. B 89, 195205), and count from that method's own band edges. The ions beyond the cell are added, as a second vibration that a point charge displaces, to the relaxation energies, Huang–Rhys factors, light, barriers and cross-sections. Cross-sections follow Alkauskas, Yan and Van de Walle (Phys. Rev. B 90, 075202), on each method's anharmonic curves. All take HSE06's electron–phonon coupling with the bands within 26 meV of the edge, uncorrected for the cell's charge, and a point charge's Sommerfeld factor at HSE06's harmonic mean mass. That analysis is by our own code. There is no spin–orbit coupling, dispersion term, vibrational entropy or narrowing of the gap by vibrations.", "lab_check": {"result": "This kind missed most of the marks that were set before it was compared with measurements. Only its levels passed. The figures are HSE06's, mostly for Si, Ge and GaN, and no gate oxide or silicon nitride was checked.", "levels": "Passed in HSE06 and DD-r²SCAN, and missed in the other two. 55 of 57 were found, and missed by 0.13 eV on average (10% of the gap), and by up to 0.67. DD-r²SCAN's missed by 0.13, HISS's by 0.18 and r²SCAN's by 0.28. Differences within a host missed by 0.14 eV, which is 90% of their mean size, though those over 0.2 eV had the right sign in 93% of pairs. The only three in oxides (Ga₂O₃ and ZnO) were all about 0.4 eV too shallow (34 to 71% of their depth). HSE06's gaps of GaN and AlN are 8% too narrow, and the other hybrids' 5 to 16% too wide. Oxides' gaps may be further off.", "relaxation_energies": "Missed. 20 were too large by 0.17 eV on average (53% of the measured mean), as an offset and not a factor, and the other hybrids' were larger still. In GaN about 0.07 eV of that comes from how the measured ones are defined. Changes within a host were good to 28%, and those over 0.1 eV had the right sign in 96% of pairs. Ten phonon energies were 37% too low, largely as they leave out the ions beyond the cell.", "light": "Missed. All 16 energies were too low, by 0.45 eV on average (17%; DD-r²SCAN's missed by 12% and HISS's by 11%) and by up to 1.3 in ZnO, though changes over 0.2 eV within a host all had the right sign. Ten widths in GaN were within 11% on average, but their order was unreliable.", "cross_sections": "Missed badly. 30 of 44 got a value. The 16 that release under three times their relaxation energy were off by a median factor of 10, and by up to 10⁵. The other 14 were off by a median factor of about 6,000, and by up to 10¹⁰ or more, nearly all too low, as were all 7 at attractive centres.", "barriers": "Missed. The cross-sections' own had a value for only 11, which missed by 0.02 eV on average, or as much as their size. Of the 16 classical barriers on the curves, 8 were under 0.1 eV, and the rest were 0.12 to 2.3 eV. So a high barrier or a small cross-section here doesn't show that the real capture is slow."}, "known_error": "A random sample, of 69 levels of 25 defects, was repeated in HSE06 in a cell about twice as large, at one k-point. In gaps over 2 eV the levels moved by 0.3% of the gap on average, the relaxation energies by 1.5% of their mean and the barriers by 5% of theirs. In narrower gaps those were 1.3%, 7% and 27%, the last mostly in a few cases. Cross-sections typically moved under twofold, but at worst by over 10⁵ (in Ge). By the later, fuller set of those repeats, about one in nine distances between the minima, and one in seven Huang–Rhys factors, moved by 10% or more. Searching 26 crossings in all coordinates changed their barriers by about 20% of their mean, and lowered 5 by over 0.1 eV. In a small cell, VASP's HSE06 repeated 172 sums of the two relaxation energies to 0.3% of their mean in the wider gaps, and to 0.5% in the narrower. In one more it ended in another electronic state, and was 55% higher. A barrier that rests on an extended curve is rough. Searching 61 defects again, with three times the random moves, found a lower state at 7 of their 183 stable charges (4%).", "definitions": "Q is the mass-weighted distance along the straight line from the higher charge's minimum (x = 0) to the lower's (x = 1). A charge's relaxation energy is its energy at the other's structure above its own minimum. Its phonon energy is from the cell's curvature along Q about that minimum, and its Huang–Rhys factor counts the phonons in its relaxation. A barrier on the curves is the least classical energy at which the two states meet, with the carrier at its band's edge. Tunnelling or a crossing off the line can make a real activation energy far lower, and a repulsive centre's field adds to it. Marcus's is (released − λ)²/4λ, for the mean relaxation energy λ, where the two are within twofold. A capture is inverted if it releases more than the final charge's relaxation energy. Light's energies are vertical ones, between the level and that band's edge. They're given where they lie in the gap and both charges keep the carrier on the defect, and don't show that it glows. A width is at half height, for a Gaussian. It takes one vibration along the line for all those in the cell, and so is narrower than they would give wherever soft and stiff ones both take part. A cross-section is for direct capture by many phonons alone, into one final structure, and is the coefficient over √(3kT/m), with the density-of-states mass. It leaves out capture through excited or hydrogen-like states, other vibrations, Auger capture and light, so a real one can be far larger. The carrier is taken to be in its band, though many oxides trap holes by themselves. A host's atom between the sites, with an empty site beside it, has sometimes just swung aside by about 1 Å, with its bonds whole. A small v is a vacancy.", "notes_with_values_in_HSE06_unless_they_name_another_method": ["In this host HSE06 traps a hole with no defect, about 0.51 eV from its band's edge. So a defect binds one only by as much as its level is deeper than that.", "Some of these results are doubtful; see the notes after them."], "band_gap_eV": {"HSE06": 3.68, "DD-r²SCAN": 3.97, "HISS": 4.47, "r²SCAN": 2.52}, "level_above_valence_band_eV": {"HSE06": 2.1, "DD-r²SCAN": 2.28, "HISS": 2.64, "r²SCAN": 1.37}, "distance_between_the_minima_u½Å": {"HSE06": 2.45, "DD-r²SCAN": 4.22, "HISS": 2.67, "r²SCAN": 2.39}, "longest_move_of_an_atom_Å": {"HSE06": 0.3, "DD-r²SCAN": 0.63, "HISS": 0.34, "r²SCAN": 0.32}, "part_of_each_relaxation_energy_from_ions_beyond_the_cell_eV": 0.24, "states": [{"charge": 3, "net_spin_μB": 2, "structure_in_HSE06": "One O lies between the sites, with 1 N at 1.23 Å, 3 Ti at 2.16 to 2.72 Å and 4 O at 2.56 to 2.76 Å. One N lies 0.65 Å from a 3-fold site of O, with 1 O at 1.23 Å and 3 Ti at 2.23 to 2.45 Å. A 3-fold site of O is empty, 1.11 Å from the O and 2.28 Å from the N. Those two atoms are 1.23 Å apart.", "relaxation_energy_eV": {"HSE06": 1.38, "DD-r²SCAN": 1.4, "HISS": 1.56, "r²SCAN": 1.16}, "phonon_energy_meV": {"HSE06": 39, "DD-r²SCAN": 21, "HISS": 37, "r²SCAN": 35}, "Huang_Rhys_factor": {"HSE06": 32.0, "DD-r²SCAN": 58.0, "HISS": 38.0, "r²SCAN": 28.0}}, {"charge": 2, "net_spin_μB": 1, "structure_in_HSE06": "One O lies between the sites, with 1 N at 1.30 Å, 2 Ti at 1.98 to 2.71 Å and 1 O at 2.54 Å. One N lies 0.36 Å from a 3-fold site of O, with 1 O at 1.30 Å and 3 Ti at 2.01 to 2.34 Å. A 3-fold site of O is empty, 1.26 Å from the O and 2.49 Å from the N. Those two atoms are 1.30 Å apart. Of the host's other atoms, these have drawn apart: O–Ti from 1.93 to 2.62 Å.", "relaxation_energy_eV": {"HSE06": 1.38, "DD-r²SCAN": 1.47, "HISS": 1.57, "r²SCAN": 1.19}, "phonon_energy_meV": {"HSE06": 42, "DD-r²SCAN": 31, "HISS": 42, "r²SCAN": 41}, "Huang_Rhys_factor": {"HSE06": 30.0, "DD-r²SCAN": 42.0, "HISS": 34.0, "r²SCAN": 26.0}}], "electron_capture": {"reaction": "N_O(+3) + e⁻ → N_O(+2)", "centre": "attractive", "energy_released_eV": {"HSE06": 1.57, "DD-r²SCAN": 1.69, "HISS": 1.83, "r²SCAN": 1.15}, "barrier_rests_on_an_extended_curve_in": "HSE06, DD-r²SCAN and HISS", "barrier_on_the_curves_eV": {"HSE06": 0.01, "DD-r²SCAN": 0.01, "HISS": 0.01, "r²SCAN": 0.0}, "Marcus's_barrier_eV": {"HSE06": 0.01, "DD-r²SCAN": 0.01, "HISS": 0.01, "r²SCAN": 0.0}, "emitted_light_eV": {"HSE06": 0.19, "DD-r²SCAN": 0.22, "HISS": 0.26}, "absorbed_light_that_frees_the_carrier_eV": {"HSE06": 2.95, "DD-r²SCAN": 3.09, "HISS": 3.39, "r²SCAN": 2.31}, "direct_multiphonon_cross_section_at_300_K_cm²": {"HSE06": 2.5e-14, "HISS": 2.5e-14, "r²SCAN": 2.9e-14}, "its_range_among_the_hybrids_in_decades": 0.0, "in_HSE06": {"coupling_eV_per_u½Å": 0.017, "coupling_taken_at": "N_O(+2)", "Sommerfeld_factor_at_300_K": 8.0, "coefficient_at_300_K_cm³_per_s": 3.1e-07, "cross_section_cm²": {"150 K": 5.1e-14, "450 K": 1.5e-14}, "its_activation_energy_near_300_K_eV": -0.03}}, "hole_capture": {"reaction": "N_O(+2) + h⁺ → N_O(+3)", "centre": "repulsive", "energy_released_eV": {"HSE06": 2.1, "DD-r²SCAN": 2.28, "HISS": 2.64, "r²SCAN": 1.37}, "barrier_rests_on_an_extended_curve_in": "HISS and r²SCAN", "barrier_on_the_curves_eV": {"r²SCAN": 0.01}, "Marcus's_barrier_eV": {"HSE06": 0.09, "DD-r²SCAN": 0.12, "HISS": 0.18, "r²SCAN": 0.01}, "emitted_light_eV": {"HSE06": 0.72, "DD-r²SCAN": 0.88, "HISS": 1.07, "r²SCAN": 0.21}, "its_width_at_0_K_eV": {"DD-r²SCAN": 0.53, "HISS": 0.65}, "absorbed_light_that_frees_the_carrier_eV": {"HSE06": 3.49, "DD-r²SCAN": 3.75, "HISS": 4.21}, "direct_multiphonon_cross_section_at_300_K_cm²": {"HSE06": 8e-18, "HISS": 8.9e-19, "r²SCAN": 8e-17}, "its_range_among_the_hybrids_in_decades": 1.0, "in_HSE06": {"coupling_eV_per_u½Å": 0.016, "coupling_taken_at": "N_O(+3)", "Sommerfeld_factor_at_300_K": 0.024, "coefficient_at_300_K_cm³_per_s": 7.7e-11, "cross_section_cm²": {"150 K": 1.8e-18, "450 K": 2e-17}, "its_activation_energy_near_300_K_eV": 0.06}}, "agreement_between_methods": {"the_level_lies": {"in the gap's upper half": "HSE06, DD-r²SCAN, HISS and r²SCAN"}, "the_lower_barrier_on_the_curves_is": {"the electron's": "HSE06, DD-r²SCAN and HISS", "neither, within 0.05 eV or both too high": "r²SCAN"}, "the_electron's_capture_is": {"inverted": "HSE06, DD-r²SCAN and HISS", "not inverted": "r²SCAN"}, "the_hole's_capture_is": {"inverted": "HSE06, DD-r²SCAN, HISS and r²SCAN"}, "range_of_λ_among_the_hybrids_as_percent_of_its_mean": 13}, "atoms_in_HSE06": {"orbital_that_takes_the_carrier": "By Löwdin's projections at x = 0.5 and one k-point, which can make like atoms differ, it has 38% on N1 (mostly p), 22% on O1 (mostly p), 14% on Ti1 (mostly d) and 5% on Ti4 (mostly d), and 1% on the half of the atoms that is furthest from the defect.", "bonds_and_near_distances_that_change_most_Å_from_+3_to_+2": ["Ti1–N1 2.226 → 2.010", "Ti3–O1 2.706 → 2.898", "Ti1–O1 2.163 → 1.981", "Ti4–N1 2.283 → 2.109", "O2–Ti6 2.465 → 2.620", "Ti5–N1 2.453 → 2.340"], "columns": "atom | place at x = 0, in Å from the defect's middle | move to x = 1, in Å | moments at x = 0 and 1, in μB | Bader charges likewise", "nearest_atoms": ["N1 | -0.86 -0.73 -0.28 | -0.04 -0.29 -0.03 | 0.98 0.48 | -0.14 -0.51", "O1 | -0.06 0.17 -0.03 | -0.11 -0.16 0.06 | 0.59 0.34 | -0.61 -0.67", "O2 | 0.92 2.14 1.63 | 0.01 -0.10 -0.07 | 0.00 0.00 | -1.20 -1.19", "Ti1 | 1.18 -1.61 -0.12 | -0.14 0.05 -0.03 | 0.08 0.01 | 2.34 2.33", "Ti2 | 0.91 0.48 2.49 | -0.01 -0.05 -0.01 | 0.01 0.01 | 2.41 2.41", "Ti3 | 0.88 2.70 -0.13 | 0.01 -0.01 -0.01 | 0.01 0.01 | 2.40 2.40", "Ti4 | -3.06 -1.29 -0.07 | 0.09 0.00 0.01 | 0.04 0.02 | 2.41 2.42", "O3 | 1.03 -1.28 1.77 | 0.03 -0.04 0.04 | 0.01 0.01 | -1.24 -1.24", "Ti5 | -0.96 -1.34 -2.66 | 0.01 -0.01 0.02 | 0.06 0.06 | 2.41 2.42", "Ti6 | 0.93 4.50 2.35 | 0.00 0.04 0.01 | 0.00 0.00 | 2.43 2.42"]}, "curves_in_HSE06": {"columns": "x | Q in u½Å | the cell's energy in eV above its own minimum, of N_O(+3) | of N_O(+2). Brackets mark a point that the curve leaves out, as one charge's electrons are changing their state there or before it, and a dash one that wasn't obtained.", "points": ["-1.73 | -4.24 | 2.567 | –", "-1.22 | -2.98 | 1.369 | –", "-0.77 | -1.88 | 0.579 | –", "-0.35 | -0.87 | 0.131 | (1.768)", "0.00 | 0.00 | 0.000 | 1.138", "0.25 | 0.61 | 0.069 | 0.663", "0.50 | 1.22 | 0.280 | 0.303", "0.75 | 1.84 | 0.637 | 0.078", "1.00 | 2.45 | 1.137 | 0.000", "1.34 | 3.27 | 2.013 | 0.147", "1.68 | 4.11 | (2.850) | 0.604", "2.03 | 4.97 | – | 1.398", "2.40 | 5.89 | – | 2.589"]}, "host_crystal": {"primitive_cell_Å": ["-3.7775 0.0000 0.0000", "0.0000 -3.7775 0.0000", "1.8888 1.8888 4.7904"], "supercell_matrix": [[2, -1, 2], [1, -2, -2], [4, 1, 1]], "nearest_image_Å": 12.8, "means_over_directions_in_r²SCAN": {"optical_permittivity": 6.02, "static_permittivity": 47.8, "mean_longitudinal_optical_phonon_meV": 100}, "masses_of_one_band_and_valley_in_HSE06": {"electron": {"density_of_states": 0.86, "harmonic_mean": 0.61}, "hole": {"density_of_states": 1.5, "harmonic_mean": 1.4}}}, "notes_on_the_results": {"notes_with_values_in_HSE06_unless_they_name_another_method": ["N_O(+3) is never the lowest charge (a negative U), by at least 0.45 eV: +5 and -1 are equal at 2.15 eV from the valence band's edge.", "This N_O(+2) lies 0.24 eV above the lowest that was found at that charge, and so is metastable. The level between the two charges' lowest states is at 1.87 eV from the valence band's edge.", "N_O(+2) is never the lowest charge (a negative U), by at least 0.17 eV: +5 and -1 are equal at 2.15 eV from the valence band's edge.", "In DD-r²SCAN an atom ended over 0.25 Å from its start, so the values are for another structure than HSE06's.", "In DD-r²SCAN an atom moves by over 0.6 Å, so one straight vibration describes the change only roughly."]}, "run_times": ["HSE06 relaxation and search for lower electronic states in our DFT code, 4 runs (162 atoms): 30 to 75 s each on one H100.", "HSE06 in our DFT code: both charges' relaxations, the points of both curves, and the searches for lower electronic states (162 atoms): 258 s on one H100.", "HSE06 relaxation of the perfect supercell, and band edges in the primitive cell, in our DFT code (162 atoms): 15 s on one H100.", "HSE06 electron–phonon couplings with the band edges in our DFT code (162 atoms): 224 s on one H100.", "DD-r²SCAN in our DFT code: both charges' relaxations, the points of both curves, and the searches for lower electronic states (162 atoms): 332 s on one H100.", "DD-r²SCAN relaxation of the perfect supercell, and band edges in the primitive cell, in our DFT code (162 atoms): 18 s on one H100.", "HISS in our DFT code: both charges' relaxations, the points of both curves, and the searches for lower electronic states (162 atoms): 292 s on one H100.", "HISS relaxation of the perfect supercell, and band edges in the primitive cell, in our DFT code (162 atoms): 43 s on one H100.", "r²SCAN in our DFT code: both charges' relaxations, the points of both curves, and the searches for lower electronic states (162 atoms): 1,355 s on 32 vCPUs (AMD EPYC 9755).", "r²SCAN relaxation of the perfect supercell, and band edges in the primitive cell, in our DFT code (162 atoms): 27 s on 32 vCPUs (AMD EPYC 9755)."]}